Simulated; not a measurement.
{"formula": "NpSe3", "space_group": "P2_1/m", "property": "orbital make-up of the electronic states", "method": {"name": "r²SCAN+rVV10, with Löwdin's projections of the states", "program": "our DFT code", "known_error": "In our tests on 61 crystals, our DFT code and VASP agreed within 0.05 eV on a centre and 1 point on a share nine times in ten, but another choice of orbitals often changes a share by 10 to 60% of itself, and typically moves a centre by 0.1 eV, or by 0.3 for an early metal's d and 0.7 for a metal's p."}, "notes": ["Our DFT code projects the states on free atoms' orbitals, made orthogonal by Löwdin's method, and our own script averages over energy, so counts and shares are approximate.", "A shell's centre is the mean energy of the middle 80% of its filled states, over all its element's atoms, and its marks are the means around their 10% and 90% points. Its count includes its share of the bonds, so a formally empty shell has one too.", "Energies are from the Fermi level, and states are counted down to −12 eV, or −17 for Np 6d and Se 4p. A shell may have gaps between its marks, so its centre is a mean and needn't be a level. Weight in a distant band can pull a mark far out, and the centre too.", "In reality the 5f states of Np are much changed by spin–orbit coupling and by correlation, which are left out, so their figures are only a rough guide.", "Densities of states are of both spins, and are converged to about 5%, except beside narrow peaks and in dips. Those at the Fermi level are averaged over about 0.1 eV, so beside a steep edge they take in its tail.", "The rest of the states lies in shells that aren't named, such as most elements' outer s, or in no orbital, as between the atoms. Most metals' empty p shells aren't projected on, so their neighbours' counts and shares take in part of that weight.", "The d shell of Np is wide enough to take in part of the neighbours' states, so its weight in the filled states and at the Fermi level can be too high.", "These states are calculated without spin–orbit coupling, which would split Se 4p.", "The remaining notes are on the crystal's structure and ground state.", "A partly filled 5f shell has several states in r²SCAN, and a calculation can end in one that is up to 0.1 eV per atom above the lowest, with another gap and another ranking of the magnetic orders.", "The ground state's moments on neptunium are the spins alone, without the orbital moments that spin–orbit coupling brings. The real moments on neptunium, and their order, may be quite different, or they may vanish.", "r²SCAN puts the filled 5f levels of neptunium too high and the empty ones too low, which can close a gap.", "r²SCAN+rVV10 can give a metal moments that are too large, or that the real one lacks, and can choose the wrong order."], "caution": "The crystal's structure or ground state is in some doubt; see the notes after the results.", "structure": {"cell": {"a": 5.638, "b": 4.106, "c": 9.44, "beta": 97.5}, "sites": [["Np", "2e", 0.2172, 0.25, 0.3465], ["Se", "2e", 0.0367, 0.25, 0.8285], ["Se", "2e", 0.6248, 0.25, 0.8401], ["Se", "2e", 0.7352, 0.25, 0.4367]], "relaxed_in": "r²SCAN+rVV10", "starting_structure": "a calculated one from the Materials Project"}, "values": {"filled_shells": {"Np 6d": {"electrons_per_atom": 2.4, "centre_eV": null, "lower_mark_eV": null, "upper_mark_eV": -1.6}, "Np 5f": {"electrons_per_atom": 3.9, "centre_eV": -1.6, "lower_mark_eV": -2.7, "upper_mark_eV": -1.0}, "Se 4p": {"electrons_per_atom": 4.2, "centre_eV": -3.1, "lower_mark_eV": -5.1, "upper_mark_eV": -1.3}}, "states_at_the_fermi_level_per_eV_per_atom": null, "mean_states_per_eV_per_atom_in_ranges_from_the_fermi_level": {"−1.5 to 0 eV": 0.66, "−0.3 to 0 eV": 0.024, "0 to 0.3 eV": 0.98, "0 to 1.5 eV": 1.19}, "shares_at_the_fermi_level_percent": {"Np 5f": 89, "Se 4p": 7, "Np 6d": 3, "the rest": 1}, "states_at_the_fermi_level_per_eV_per_atom_of_its_element": null}, "ground_state": {"method": "r²SCAN+rVV10", "program": "our DFT code", "energy_above_hull_meV_per_atom": 14, "magnetic_order": "antiferromagnetic", "kind_of_order_is_decided_in_this_method": false}, "notes_on_the_results": {"notes": ["Part of Np 6d lies far down, among the s bands, which pull its lower mark down to −13.2 eV, and can pull its centre too, which comes out at −4.59 eV, so neither is given as a value.", "No value is given for the states at the Fermi level, since the states vary too steeply with energy there for an average to describe them.", "Within 1.5 eV of the Fermi level the density of states, per eV and atom and averaged over about 0.1 eV, is highest (2.49) at −1.45 eV. It stays above half of that from −1.68 to −1.23 eV, which reaches beyond those 1.5 eV. Within 1.5 eV of the Fermi level it is lowest (0.031) at −0.25 eV.", "The remaining notes are on the crystal's structure and ground state.", "The magnetic order is undecided, since the lowest states are too close to rank with confidence.", "The ground state's bands, in r²SCAN+rVV10, touch or overlap only slightly, and that functional can close a real gap."]}, "run_times": {"this_property": ["Our DFT code, r²SCAN+rVV10 single point with density of states (16 atoms, 189 k-points, 768-point k-mesh for the density of states, spin-polarised): 2.8 min on 16 vCPUs (AMD EPYC)."]}}